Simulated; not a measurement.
{"formula": "AcZnSnH", "space_group": "P3m1", "property": "Bader charges", "method": {"name": "r²SCAN, with Bader's analysis of the density", "program": "our DFT code", "known_error": "In our tests on over 100 crystals, our DFT code's and VASP's mean charges of an element differed by 0.01 e in the median, and by about 0.3 e at most, in perchlorates, where our DFT code's match a calculation with all the electrons."}, "notes": ["A Bader charge is not an oxidation state: in a salt it's usually smaller, and in an alloy it also counts how the atoms share the space.", "Our own script averages the atoms' charges, and gives any maximum of the density on a bond between two like atoms of a non-metal or metalloid to those atoms.", "The values leave out spin–orbit coupling.", "The remaining notes are on the crystal's structure and ground state.", "With spin–orbit coupling a gap in r²SCAN is usually too narrow, so it needn't be nearer the real one than the gap without."], "structure": {"cell": {"a": 4.542, "c": 4.818}, "sites": [["Ac", "1a", 0, 0, 0], ["Zn", "1b", "1/3", "2/3", 0.4408], ["Sn", "1c", "2/3", "1/3", 0.5287], ["H", "1b", "1/3", "2/3", 0.0687]], "relaxed_in": "r²SCAN", "starting_structure": "a calculated one from the Alexandria database"}, "values": {"mean_charges_e": {"Ac": 1.76, "Zn": -0.02, "Sn": -1.14, "H": -0.6}, "mean_basin_volumes_Å3": {"Ac": 26.4, "Zn": 17.3, "Sn": 34.1, "H": 8.3}}, "ground_state": {"method": "r²SCAN", "program": "our DFT code", "energy_above_hull_meV_per_atom": 0, "magnetic_order": "none"}, "notes_on_the_results": {"notes": ["The remaining notes are on the crystal's structure and ground state.", "At its size, the gap in r²SCAN is typically 20 to 40% too narrow, by our tests, and can be under half the real one."]}, "run_times": {"this_property": ["Our DFT code, r²SCAN single point with Bader charges (4 atoms, 486 k-points): 16 s on 4 vCPUs (Intel Xeon)."]}}